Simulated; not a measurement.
{"formula": "Ba2MgGe2O7", "space_group": "P-42_1m", "property": "surface energy and band edges", "of": {"face": "(0 0 1)", "termination": "2 Ba, with 2 O at 1.24 Å beneath it as cut"}, "method": {"name": "r²SCAN on a slab, with HSE06 for the band edges that are marked so", "program": "dft", "known_error": "In our tests on ten faces, ionisation energies were on average 0.4 eV off in HSE06 and 0.8 in r²SCAN, and up to 1.1 and 1.7 too low (MgO), and seven faces' affinities 0.3 and 0.4 eV off on average, and up to 0.9 and 1.2; the surface energy is untested."}, "notes": ["The cut parts a slightly buckled plane of atoms, and a face that ends in the whole plane can have very different values.", "The cut breaks 22.7 Ba–O (2.68 to 3.01 Å) bonds per nm², for the two new faces together.", "The slab is bare and stoichiometric. A learned potential (PET-OMat) chose its cut and starting positions, from which r²SCAN relaxed it, with its middle held. A reconstruction may have been missed.", "The remaining notes are on the crystal's structure and ground state.", "The gap in r²SCAN is typically 20 to 30% too narrow, by our tests."], "values": {"surface_energy_J_per_m2": 0.91, "ionisation_energy_eV": 3.62, "electron_affinity_eV": -0.79, "ionisation_energy_hse06_eV": 4.36, "electron_affinity_hse06_eV": -1.16, "tensile_surface_stress_averaged_over_directions_N_per_m": -0.5, "outer_atoms_move_out_from_slab_middle_A": {"Ba": -0.38}}, "structure": {"cell": {"a": 8.388, "c": 5.562}, "sites": [["Ba", "4e", 0.1651, 0.6651, 0.4911], ["Mg", "2a", 0, 0, 0], ["Ge", "4e", 0.3589, 0.8589, 0.0421], ["O", "2c", 0, 0.5, 0.8394], ["O", "4e", 0.3612, 0.8612, 0.7315], ["O", "8f", 0.0792, 0.1829, 0.8142]], "relaxed_in": "r²SCAN", "starting_structure": "a calculated one from the Materials Project", "slab": {"atoms": 72, "thickness_A": 16.7, "surface_cell": {"a": 8.39, "b": 8.39, "gamma": 90.0}}}, "ground_state": {"method": "r²SCAN", "program": "dft", "energy_above_hull_meV_per_atom": 0, "magnetic_order": "none"}, "notes_on_the_results": {"notes": ["The slab's lowest empty level lies 1.1 eV below the crystal's conduction band. It isn't counted as a state of the face, since it is bound by under 0.7 eV, if at all, and so probably spreads into the vacuum."]}, "run_times": {"this_property": ["The learned potential PET-OMat, first guess at the structure, which DFT may not use (24 atoms): 8 s on 4 vCPUs (Intel Xeon).", "The learned potential PET-OMat, screening and relaxations of candidate slabs, 3 runs (at most 128 atoms): from 2.1 min (1 face) to 16 min (13 faces) on 16 vCPUs (AMD EPYC), summing to 23 min.", "r²SCAN relaxation in a fixed cell, 7 runs (cell with vacuum): from 21 s (48 atoms, 4 k-points, 5 steps) to 2.2 min (96 atoms, 4 k-points, 12 steps) on 16 vCPUs (AMD EPYC), summing to 7.9 min.", "r²SCAN single point, 8 runs (cell with vacuum): from 20 s (48 atoms, 6 k-points) to 90 s (96 atoms, 6 k-points) on 16 vCPUs (AMD EPYC), summing to 6.4 min.", "r²SCAN single point, 6 runs: from 26 s (24 atoms, 36 k-points) to 57 s (48 atoms, 9 k-points, cell with vacuum) on 4 vCPUs (AMD EPYC), summing to 4.3 min.", "r²SCAN single point with band energies, 3 runs (cell with vacuum): from 42 s (72 atoms, 9 k-points, bands at 10 k-points) to 3.7 min (120 atoms, 6 k-points, bands at 14 k-points) on 16 vCPUs (AMD EPYC), summing to 6.3 min.", "r²SCAN single point with band energies (24 atoms, 16 k-points, bands at 1 k-point): 17 s on 4 vCPUs (AMD EPYC).", "HSE06 single point with band energies (24 atoms, 16 k-points, bands at 1 k-point): 38 s on 16 vCPUs (AMD EPYC).", "HSE06 single point (72 atoms, 4 k-points, cell with vacuum): 35 min on 32 vCPUs (AMD EPYC).", "HSE06 single point, 2 runs (48 atoms, cell with vacuum): 14 min (6 k-points) and 15 min (4 k-points) on 16 vCPUs (AMD EPYC).", "Together these used 39 vCPU-hours.", "These runs were for 4 cuts of its faces together."]}}